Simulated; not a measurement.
{"formula": "C10H18F6N4Si", "space_group": "P2_1/c", "property": "orbital make-up of the electronic states", "method": {"name": "r²SCAN+rVV10, with Löwdin's projections of the states", "program": "our DFT code", "known_error": "In our tests on 61 crystals, our DFT code and VASP agreed within 0.05 eV on a centre and 1 point on a share nine times in ten, but another choice of orbitals often changes a share by 10 to 60% of itself, and typically moves a centre by 0.1 eV, or by 0.3 for an early metal's d and 0.7 for a metal's p."}, "notes": ["Our DFT code projects the states on free atoms' orbitals, made orthogonal by Löwdin's method, and our own script averages over energy, so counts and shares are approximate.", "A shell's centre is the mean energy of the middle 80% of its filled states, over all its element's atoms, and its marks are the means around their 10% and 90% points. Its count includes its share of the bonds, so a formally empty shell has one too.", "Energies are from the valence-band top, and states are counted down to −12 eV. A shell may have gaps between its marks, so its centre is a mean and needn't be a level. Weight in a distant band can pull a mark far out, and the centre too.", "The shares of the highest filled and the lowest empty state are means over any states that are degenerate with them. Those within 0.3 eV can differ, since a flatter band nearby can outweigh that state.", "The rest of the states lies in shells that aren't named, such as most elements' outer s, or in no orbital, as between the atoms.", "The remaining notes are on the crystal's structure and ground state.", "In a crystal of molecules, the gap in r²SCAN+rVV10 was typically 35 to 45% narrower than by G₀W₀ in our tests."], "caution": "Some of these results are doubtful; see the notes after them.", "values": {"filled_shells": {"N 2p": {"electrons_per_atom": 3.1, "centre_eV": -5.63, "lower_mark_eV": -10.3, "upper_mark_eV": -1.3}, "H 1s": {"electrons_per_atom": 0.7, "centre_eV": -5.51, "lower_mark_eV": -9.7, "upper_mark_eV": -3.0}, "Si 3p": {"electrons_per_atom": 0.6, "centre_eV": -5.07, "lower_mark_eV": -5.6, "upper_mark_eV": -4.2}, "C 2p": {"electrons_per_atom": 2.9, "centre_eV": -4.78, "lower_mark_eV": -8.8, "upper_mark_eV": -0.7}, "F 2p": {"electrons_per_atom": 5.7, "centre_eV": -2.93, "lower_mark_eV": -5.5, "upper_mark_eV": -1.4}}, "shares_within_0.3_eV_of_the_valence_band_top_percent": {"C 2p": 92, "N 2p": 6, "H 1s": 1, "F 2p": 1, "the rest": 1}, "shares_within_0.3_eV_of_the_conduction_band_bottom_percent": {"C 2p": 53, "N 2p": 34, "H 1s": 6, "the rest": 7}, "shares_of_the_highest_filled_state_percent": {"C 2p": 92, "N 2p": 5, "H 1s": 1, "F 2p": 1, "the rest": 1}, "shares_of_the_lowest_empty_state_percent": {"C 2p": 54, "N 2p": 32, "H 1s": 6, "the rest": 7}}, "structure": {"cell": {"a": 8.195, "b": 9.543, "c": 11.626, "beta": 134}, "sites": [["N", "4e", 0.0089, 0.0194, 0.3629], ["N", "4e", 0.3139, 0.6041, 0.0305], ["H", "4e", -0.0053, 0.7075, 0.8525], ["H", "4e", 0.1562, 0.2236, 0.4541], ["H", "4e", 0.2627, 0.5335, 0.3836], ["H", "4e", 0.2471, 0.6674, 0.2681], ["H", "4e", 0.3388, 0.4968, 0.2749], ["H", "4e", 0.3604, 0.6829, 0.579], ["H", "4e", 0.4192, 0.2062, 0.2589], ["H", "4e", 0.4399, 0.2359, 0.4189], ["H", "4e", 0.4477, 0.5637, 0.8292], ["Si", "2a", 0, 0, 0], ["C", "4e", 0.0902, 0.6108, 0.9048], ["C", "4e", 0.1852, 0.112, 0.4642], ["C", "4e", 0.2267, 0.5563, 0.2761], ["C", "4e", 0.378, 0.0343, 0.5698], ["C", "4e", 0.4635, 0.725, 0.1132], ["F", "4e", 0.0684, 0.0945, 0.1518], ["F", "4e", 0.13, 0.6422, 0.6221], ["F", "4e", 0.2484, 0.0488, 0.0581]], "relaxed_in": "r²SCAN+rVV10", "starting_structure": "a measured one from the Crystallography Open Database"}, "ground_state": {"method": "r²SCAN+rVV10", "program": "our DFT code", "energy_above_hull_meV_per_atom": 163, "magnetic_order": "none"}, "notes_on_the_results": {"notes": ["What a shell has below the lowest energy that is counted, as in the 2s bands of N, O and F, is left out, so its count can be short. That limit may run through a band here, so the marks and centres of N 2p may depend on it.", "The remaining notes are on the crystal's structure and ground state.", "Its volume ends 7% smaller than in the measured structure from which it began. The calculation leaves out thermal and zero-point expansion."]}, "run_times": {"this_property": ["Our DFT code, r²SCAN+rVV10 single point with density of states (78 atoms, 3×3×3 k-mesh, 294-point k-mesh for the density of states): 85 s on 16 vCPUs (AMD EPYC)."]}}